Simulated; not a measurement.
{"formula": "Hf3ZrO8", "space_group": "P1", "property": "band gap under pressure", "method": {"name": "r²SCAN, from cells of slightly less and more volume with the shape and atoms relaxed, at 0 K", "program": "dft", "known_error": "In our tests of r²SCAN on nine mostly stiff crystals without moments, the gap's dE/d ln V was on average 1.0 eV from the measured one and its dE/dP 7 meV per GPa, though a soft crystal's error per GPa can be many times that."}, "notes": ["The slopes leave out spin–orbit coupling, which can change them.", "The remaining notes are on the crystal's structure and ground state.", "The gap in r²SCAN is typically 20 to 30% too narrow, by our tests."], "caution": "Some of these results are doubtful; see the notes after them.", "structure": {"cell": {"a": 5.041, "b": 5.069, "c": 5.256, "alpha": 90.09, "beta": 90.01, "gamma": 90.15}, "sites": [["Hf", "1a", 0, 0, 0], ["Hf", "1a", 0, 0.5007, 0.4353], ["Hf", "1a", 0.5346, 0.5004, 0.9356], ["Zr", "1a", 0.5329, 0.0008, 0.4989], ["O", "1a", 0.1954, 0.1417, 0.3358], ["O", "1a", 0.2008, 0.6429, 0.1035], ["O", "1a", 0.3369, 0.1406, 0.8374], ["O", "1a", 0.3373, 0.6371, 0.6027], ["O", "1a", 0.7301, 0.2514, 0.1981], ["O", "1a", 0.7312, 0.7498, 0.2353], ["O", "1a", 0.8069, 0.2504, 0.7001], ["O", "1a", 0.8076, 0.7491, 0.7367]], "relaxed_in": "r²SCAN", "starting_structure": "an ordered model of a disordered alloy, made by putting other elements into a structure from the Materials Project or the Crystallography Open Database and relaxing it with the learned potential PET-OMat"}, "values": {"gap_slope_with_pressure_meV_per_GPa": null, "gap_slope_with_log_volume_eV": null, "least_direct_gap_slope_with_log_volume_eV": null, "hydrostatic_bulk_modulus_GPa": 218}, "ground_state": {"method": "r²SCAN", "program": "dft", "energy_above_hull_meV_per_atom": 20, "band_gap_eV": 4.65, "band_gap_with_spin_orbit_eV": 4.62, "magnetic_order": "none"}, "notes_on_the_results": {"notes": ["With 2% less and more volume (steps of 0.02 in ln V), and the shape and atoms relaxed, the pressure changes by +4.60 and −4.10 GPa, which is a bulk modulus of 218 GPa. Each 1% of volume changes a by 0.29%, b by 0.35% and c by 0.36%, and the angles too.", "The r²SCAN gap changes by +65 meV when squeezed and by −43 meV when stretched. Those make no single slope. The squeezed side alone gives a dE/d ln V of −3.23 eV and the stretched side −2.13, and neither counts as a result.", "The least direct gap changes by +39 meV when squeezed and by −29 meV when stretched. Those make no single slope. The squeezed side alone gives a dE/d ln V of −1.97 eV and the stretched side −1.45, and neither counts as a result."]}, "run_times": {"this_property": ["r²SCAN relaxation in a fixed cell, 11 runs (12 atoms, 288 k-points): from 17 s (1 step) to 47 s (5 steps) on 16 vCPUs (AMD EPYC), summing to 6.8 min.", "r²SCAN single point with band energies, 3 runs (12 atoms, bands at 71 k-points): from 20 s to 22 s (both of those: 90 k-points) on 4 vCPUs (AMD EPYC), summing to 62 s.", "Together these used 1.9 vCPU-hours."]}}